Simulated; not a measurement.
{"formula": "Rb2AgF6", "space_group": "I4/mmm", "property": "Bader charges", "method": {"name": "r²SCAN, with Bader's analysis of the density", "program": "our DFT code", "known_error": "In our tests on over 100 crystals, our DFT code's and VASP's mean charges of an element differed by 0.01 e in the median, and by about 0.3 e at most, in perchlorates, where our DFT code's match a calculation with all the electrons."}, "notes": ["Sites are numbered by element in the order of the structure's list, and are given only where an element's atoms differ by 0.05 e or more.", "A Bader charge is not an oxidation state: in a salt it's usually smaller, and in an alloy it also counts how the atoms share the space.", "Our own script averages the atoms' charges, and gives any maximum of the density on a bond between two like atoms of a non-metal or metalloid to those atoms.", "The remaining notes are on the crystal's structure and ground state.", "r²SCAN can choose the wrong magnetic order, or give one to a crystal that really has none."], "caution": "The crystal's structure or ground state is in some doubt; see the notes after the results.", "values": {"mean_charges_e": {"Rb": 0.92, "Ag": 1.74, "F": -0.6}, "charges_of_unlike_sites_e": {"F1": -0.65, "F2": -0.57}, "mean_basin_volumes_Å3": {"Rb": 25.0, "Ag": 10.7, "F": 16.0}}, "structure": {"cell": {"a": 5.918, "c": 9.046}, "sites": [["Rb", "4d", 0, 0.5, 0.25], ["Ag", "2a", 0, 0, 0], ["F", "4e", 0, 0, 0.2312], ["F", "8h", 0.23, 0.23, 0]], "relaxed_in": "r²SCAN", "starting_structure": "a calculated one from the Alexandria database"}, "ground_state": {"method": "r²SCAN", "program": "our DFT code", "energy_above_hull_meV_per_atom": 8, "magnetic_order": "antiferromagnetic"}, "notes_on_the_results": {"notes": ["The remaining notes are on the crystal's structure and ground state.", "The crystal's relaxation began in space group Fm-3m with 9 atoms in the primitive cell, and didn't keep that symmetry.", "The crystal lies 8 meV per atom above another structure of this formula, one from OQMD in space group C2/m.", "Without a U, the gap in r²SCAN of a compound with moments on an open d shell can be several times too narrow."]}, "run_times": {"this_property": ["Our DFT code, r²SCAN single point with Bader charges (18 atoms, 128 k-points, spin-polarised): 17 s on 16 vCPUs (Intel Xeon)."]}}